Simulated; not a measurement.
{"formula": "Y7CoI12", "space_group": "R-3", "property": "spin–orbit splittings at the band edges", "method": {"name": "r²SCAN with spin–orbit coupling", "program": "dft", "known_error": "In our tests on 11 semiconductors with no atom heavier than tellurium, r²SCAN's split-off energies were typically 5% under the measured ones (in Carrier and Wei, arXiv:cond-mat/0403409), while its gaps are usually too narrow, and its spin splittings have had only one test against measurement (Sakano et al., arXiv:1205.3005)."}, "notes": ["The bands, and so the gap, were made self-consistent with spin–orbit coupling, with no atom moved.", "The crystal has an inversion, which with time reversal keeps every level twofold, so no band's spins are split.", "Coordinates of k are in the reciprocal axes of the conventional cell."], "caution": "The crystal's structure or ground state is in some doubt; see the notes after the results.", "values": {"r²SCAN_gap_without_the_coupling_eV": 0.33, "r²SCAN_gap_with_the_coupling_eV": 0.32, "valence_top_at": "zone-boundary point k = (0.5, 0.5, 0)", "conduction_bottom_at": "near k = (0, 0, 0.5)", "valence_spin_splitting_meV": 0, "valence_spin_splitting_coefficient_α_eV_Å": 0, "conduction_spin_splitting_meV": 0, "conduction_spin_splitting_coefficient_α_eV_Å": 0}, "structure": {"cell": {"a": 15.338, "c": 10.704}, "sites": [["Y", "3a", 0, 0, 0], ["Y", "18f", 0.043, 0.1562, 0.3629], ["Co", "3b", 0, 0, 0.5], ["I", "18f", 0.0159, 0.5872, 0.1594], ["I", "18f", 0.0509, 0.1818, 0.8392]], "relaxed_in": "r²SCAN+rVV10", "starting_structure": "a calculated one from the Materials Cloud three-dimensional crystals database, as copied in the data set Massive Atomic Diversity"}, "ground_state": {"method": "r²SCAN+rVV10", "program": "dft", "energy_above_hull_meV_per_atom": 0, "magnetic_order": "none"}, "notes_on_the_results": {"notes": ["Without the coupling, the valence edge at the zone-boundary point k = (0.5, 0.5, 0) has three levels within 278 meV. With it, the second pair of levels there lies 85 meV lower than the first, and the third 283 meV lower. The closest fit to one threefold level has a split-off energy of 39 meV. That doesn't count as a value, since unrelated levels can fit so small an energy by chance.", "Without the coupling, the conduction edge isn't a threefold level that lies clear of the other bands, so it gets no split-off energy.", "The remaining notes are on the crystal's structure and ground state.", "The ground state's band edges weren't searched for again with spin–orbit coupling, so its gap with that may be too wide.", "In r²SCAN+rVV10, a gap as narrow as this crystal's is often half the real one, or less."]}, "run_times": {"this_property": ["r²SCAN single point (20 atoms, 3×3×3 k-mesh): 23 s on 4 vCPUs (Intel Xeon).", "r²SCAN single point (20 atoms, 4×4×4 k-mesh): 12 s on 16 vCPUs (AMD EPYC).", "r²SCAN single point with band energies, 3 runs (20 atoms, 28 k-points): from 14 s (bands at 15 k-points) to 30 s (bands at 51 k-points) on 16 vCPUs (AMD EPYC), summing to 63 s.", "r²SCAN+SOC single point with band energies (20 atoms, 3×3×3 k-mesh, with a search for the band edges over many further k-points): 30 s on 16 vCPUs (AMD EPYC).", "Together these used 30 vCPU-minutes."]}}